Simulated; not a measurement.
{"formula": "SmDyNBrCl2", "space_group": "C2/m", "property": "Bader charges", "method": {"name": "r²SCAN+rVV10, with Bader's analysis of the density", "program": "our DFT code", "known_error": "In our tests on ten compounds of lanthanides with 4f in the core, our DFT code's charge on the lanthanide was 0.03 to 0.08 e higher than VASP's, and no other element's differed by more."}, "notes": ["A Bader charge is not an oxidation state: in a salt it's usually smaller, and in an alloy it also counts how the atoms share the space.", "Our own script averages the atoms' charges, and gives any maximum of the density on a bond between two like atoms of a non-metal or metalloid to those atoms.", "The remaining notes are on the crystal's structure and ground state.", "Sm and Dy are calculated as trivalent, with their 4f electrons held in the core, so those moments and levels are left out. Their PAW files are pslibrary's, regenerated with an added f projector that was set by agreement with VASP.", "Sm's empty 4f level may really lie below the conduction band, and narrow the gap.", "The gap in r²SCAN+rVV10 is usually too narrow, unless a real 4f level lies inside it."], "caution": "The crystal's structure or ground state is in some doubt; see the notes after the results.", "structure": {"cell": {"a": 15.382, "b": 3.903, "c": 10.626, "beta": 117.94}, "sites": [["Sm", "4i", 0.1345, 0, 0.2874], ["Dy", "4i", 0.4096, 0, 0.0462], ["N", "4i", 0.4266, 0, 0.8485], ["Br", "4i", 0.3503, 0, 0.4815], ["Cl", "4i", 0.0603, 0, 0.7575], ["Cl", "4i", 0.2261, 0, 0.1087]], "relaxed_in": "r²SCAN+rVV10", "starting_structure": "a calculated one from the Open Quantum Materials Database"}, "values": {"mean_charges_e": {"Sm": 2.0, "Dy": 1.98, "N": -1.77, "Br": -0.72, "Cl": -0.75}, "mean_basin_volumes_Å3": {"Sm": 17.4, "Dy": 15.0, "N": 17.1, "Br": 36.7, "Cl": 27.2}}, "ground_state": {"method": "r²SCAN+rVV10", "program": "our DFT code", "energy_above_hull_meV_per_atom": 0, "magnetic_order_without_4f_moments": "none"}, "notes_on_the_results": {"notes": ["The remaining notes are on the crystal's structure and ground state.", "The crystal's strongest bonds, judged by their lengths, formed layers before its relaxation, and now form a three-dimensional network."]}, "run_times": {"this_property": ["Our DFT code, r²SCAN+rVV10 single point with Bader charges (12 atoms, 144 k-points): 23 s on 16 vCPUs (Intel Xeon)."]}}